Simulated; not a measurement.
{"material": "amorphous Si₆₁Sr₃₉ oxynitride with 14% N", "family": "silicate glasses and oxynitrides", "design": {"base": "Si", "second": "Sr", "second_percent": 39, "third": null, "third_percent": 0, "fourth": null, "fourth_percent": 0, "nitrogen": 14}, "nominal_atomic_percent": {"N": 8.41, "O": 51.66, "Si": 24.35, "Sr": 15.57}, "method": "One cell of this glass, which learned potentials quenched from the melt and DFT then relaxed. One cell's values scatter about the glass's. Springs kept the hot anions from pairing. So fast a quench leaves more disorder than a real glass has, and the composition may really crystallise or unmix. VASP then calculated the cells in r²SCAN+rVV10 at one k-point, without spin. A cell counts as relaxed if no force is over 0.15 eV/Å. A learned potential proposes how the ions follow a strain or a field, and directions in which it slides are pinned. That can leave one cell's modulus a fifth too high. The moduli are Voigt's averages, an upper bound. Neighbours are counted within 1.32 times the cation's usual distance to its three nearest anions, and their means are over the cations. The mean bond length averages each kind of bond's median. The formation energy is from the elements' crystals and molecules, whose runs had their own cutoff and k-meshes, with no correction. The electrons' responses are plain r²SCAN's. The spectrum is of independent electrons on a finer mesh, with the empty bands raised by HSE06's shift. Tauc's line is fitted where α is 30,000 to 200,000 per cm, and no gap is given where it ends well below the cells' lowest transitions. The index is at 633 nm, from ε∞ in a finite field, with that spectrum's dispersion.", "check_against_measurements": {"summary": "Against measurements on dense films and bulk glasses of oxides and oxynitrides, this method's mean error, and its root-mean-square error in a change, were: density 1% low and 5% (45 cases); Young's modulus 18% low and 21% (29 cases); index 1% high and 3% (34 cases); dielectric constant κ 3% low and 37% (76 cases); Tauc gap 13% low and 23% (31 cases, and 1 with no value). Over amorphous materials of all sorts, they were 1% high and 2% for 50 bond lengths, and 1% high and 13% for 53 coordination numbers. No formation energy or thermal conductivity was compared.", "properties": {"density": {"bar": "met", "least_change_taken_as_resolved": "12%"}, "Young's modulus": {"bar": "missed, with an error in a change of 21% (23% among films), against a bar of 11% and 64% for predicting no change", "least_change_taken_as_resolved": "26%"}, "refractive index": {"bar": "missed, with an error in a change of 4.1% among films, against a bar of 3.5% and 19% for predicting no change", "least_change_taken_as_resolved": "7%"}, "dielectric constant κ": {"bar": "missed, with an error in a change of 37% (45% among films), against a bar of 15% and 90% for predicting no change", "least_change_taken_as_resolved": "57%"}, "Tauc gap": {"bar": "missed, with an error in a change of 23%, against a bar of 9% and 39% for predicting no change", "least_change_taken_as_resolved": "26%"}, "mean bond length": {"bar": "missed, with an error in a change of 2.7% among films, against a bar of 2% and 22% for predicting no change", "least_change_taken_as_resolved": "4%"}, "mean coordination number": {"bar": "missed, with an error in a change of 13% (15% among films), against a bar of 10% and 69% for predicting no change", "least_change_taken_as_resolved": "17%"}}}, "atoms_in_the_cell": {"N": 8, "O": 49, "Si": 23, "Sr": 15}, "density_g_per_cm3": 3.516, "youngs_modulus_gpa": 92.205, "mean_coordination": 5.105, "mean_bond_length_angstrom": 2.147, "formation_energy_ev_per_atom": -2.881, "static_dielectric_constant": 8.134, "refractive_index": 1.685, "tauc_gap_ev": 5.445, "bulk_modulus_gpa": 70.149, "shear_modulus_gpa": 35.991, "electronic_dielectric_constant": 2.788, "hse06_gap_between_levels_at_gamma_ev": 4.213, "failures": [], "structure_from_the_learned_potential": {"cubic_cell_side_angstrom": 11.105, "positions_angstrom": {"N": [[7.776, 9.788, 2.807], [8.129, 1.063, 1.303], [5.179, 10.778, 5.447], [5.933, 3.2, 5.188], [3.341, 6.611, 1.744], [9.795, 4.361, 9.044], [5.81, 10.533, 0.951], [5.51, 2.254, 1.345]], "O": [[0.434, 5.752, 5.765], [0.191, 7.334, 3.63], [2.583, 10.142, 5.944], [5.97, 5.499, 6.08], [2.985, 7.296, 9.519], [10.426, 10.202, 5.44], [1.752, 3.203, 7.713], [9.295, 0.857, 3.727], [7.766, 3.726, 7.396], [9.667, 7.066, 8.435], [6.871, 9.076, 6.875], [1.218, 2.641, 5.253], [0.731, 5.798, 9.607], [5.576, 8.209, 2.45], [8.268, 6.124, 2.989], [8.46, 3.531, 2.516], [8.368, 10.543, 9.329], [10.506, 4.728, 3.583], [2.914, 0.622, 3.938], [10.534, 2.409, 1.053], [1.426, 8.092, 6.984], [3.403, 11.098, 10.568], [4.418, 4.332, 8.524], [4.075, 8.306, 7.449], [1.863, 5.133, 3.543], [8.385, 4.507, 5.071], [3.403, 4.178, 5.883], [8.277, 3.445, 11.043], [3.502, 9.119, 1.088], [3.288, 1.504, 6.436], [1.022, 9.685, 10.715], [1.085, 0.915, 9.527], [10.288, 10.332, 1.928], [2.421, 10.147, 8.428], [3.495, 3.883, 2.108], [9.7, 6.485, 11.02], [6.452, 0.531, 7.743], [9.846, 1.487, 6.286], [3.371, 8.505, 3.744], [6.355, 1.158, 10.124], [4.485, 5.474, 3.972], [3.187, 2.834, 10.877], [8.482, 1.998, 8.995], [5.059, 4.691, 0.006], [7.79, 0.041, 5.558], [4.967, 9.129, 9.888], [6.998, 4.728, 9.477], [7.386, 8.202, 0.592], [5.518, 6.706, 9.22]], "Si": [[2.617, 9.085, 7.209], [4.351, 3.322, 0.768], [3.924, 8.062, 2.31], [8.882, 10.982, 2.452], [5.403, 5.044, 9.512], [4.881, 4.5, 5.236], [9.366, 0.34, 5.302], [1.933, 10.695, 9.905], [6.527, 10.593, 6.447], [10.19, 5.946, 9.529], [2.413, 2.927, 6.262], [8.868, 4.759, 3.52], [0.513, 5.837, 4.162], [4.44, 10.004, 0.094], [3.624, 0.229, 5.325], [8.93, 2.649, 1.181], [4.362, 7.859, 9.061], [6.439, 1.055, 0.671], [6.694, 9.19, 1.685], [3.317, 5.366, 2.799], [7.487, 0.721, 8.998], [8.286, 3.666, 9.19], [7.063, 4.151, 6.036]], "Sr": [[10.187, 0.151, 10.78], [5.48, 8.022, 5.082], [0.751, 0.603, 7.055], [7.31, 5.589, 0.823], [2.227, 5.801, 7.695], [4.221, 1.922, 8.825], [1.276, 9.674, 3.753], [0.879, 3.34, 10.104], [9.499, 7.91, 1.942], [10.276, 3.778, 6.595], [10.269, 7.847, 6.292], [7.673, 8.248, 9.192], [1.38, 2.549, 2.922], [6.295, 1.3, 3.72], [1.498, 7.36, 0.139]]}}, "structure_relaxed_by_dft": {"cubic_cell_side_angstrom": 11.049, "positions_angstrom": {"N": [[7.768, 9.746, 2.821], [8.1, 1.061, 1.288], [5.159, 10.695, 5.402], [5.9, 3.165, 5.167], [3.378, 6.565, 1.71], [9.756, 4.327, 9.007], [5.783, 10.495, 0.985], [5.518, 2.274, 1.351]], "O": [[0.425, 5.75, 5.721], [0.216, 7.31, 3.554], [2.557, 10.102, 5.894], [5.957, 5.461, 6.084], [2.949, 7.29, 9.484], [10.402, 10.176, 5.379], [1.711, 3.187, 7.649], [9.253, 0.899, 3.709], [7.74, 3.667, 7.373], [9.643, 7.015, 8.354], [6.854, 8.995, 6.844], [1.195, 2.625, 5.182], [0.734, 5.773, 9.604], [5.555, 8.192, 2.49], [8.207, 6.128, 3.005], [8.396, 3.534, 2.501], [8.291, 10.446, 9.306], [10.455, 4.721, 3.53], [2.928, 0.62, 3.872], [10.488, 2.415, 1.046], [1.385, 8.073, 6.962], [3.376, 0.014, 10.553], [4.375, 4.297, 8.455], [4.053, 8.263, 7.4], [1.868, 5.109, 3.513], [8.354, 4.472, 5.058], [3.369, 4.178, 5.836], [8.218, 3.437, 10.987], [3.473, 9.093, 1.128], [3.273, 1.505, 6.372], [1.009, 9.623, 10.649], [1.078, 0.916, 9.472], [10.276, 10.314, 1.918], [2.453, 10.124, 8.382], [3.502, 3.848, 2.122], [9.588, 6.463, 10.943], [6.404, 0.512, 7.696], [9.789, 1.488, 6.292], [3.336, 8.406, 3.769], [6.29, 1.137, 10.071], [4.497, 5.463, 3.959], [3.16, 2.797, 10.837], [8.441, 1.957, 8.985], [5.013, 4.664, 11.042], [7.76, 0.024, 5.524], [4.94, 9.101, 9.856], [6.96, 4.709, 9.414], [7.326, 8.15, 0.606], [5.477, 6.674, 9.174]], "Si": [[2.596, 9.05, 7.161], [4.332, 3.298, 0.769], [3.911, 8.011, 2.324], [8.861, 10.947, 2.441], [5.363, 5.014, 9.445], [4.866, 4.475, 5.222], [9.326, 0.359, 5.275], [1.929, 10.643, 9.857], [6.499, 10.513, 6.406], [10.138, 5.909, 9.475], [2.385, 2.92, 6.199], [8.817, 4.75, 3.51], [0.522, 5.818, 4.118], [4.418, 9.967, 0.126], [3.613, 0.221, 5.277], [8.882, 2.645, 1.176], [4.333, 7.836, 9.02], [6.413, 1.057, 0.673], [6.671, 9.155, 1.708], [3.326, 5.339, 2.785], [7.43, 0.693, 8.958], [8.249, 3.635, 9.155], [7.032, 4.099, 6.019]], "Sr": [[10.123, 0.147, 10.692], [5.464, 7.923, 5.069], [0.763, 0.605, 7.013], [7.229, 5.566, 0.842], [2.181, 5.788, 7.67], [4.171, 1.886, 8.766], [1.275, 9.637, 3.68], [0.873, 3.331, 10.068], [9.456, 7.884, 1.914], [10.24, 3.775, 6.575], [10.177, 7.842, 6.218], [7.65, 8.142, 9.168], [1.387, 2.507, 2.853], [6.266, 1.263, 3.689], [1.492, 7.316, 0.189]]}}, "run_times": ["melt and quench on the learned potential PET-MAD-S 1.6 (with VASP's single points, to correct its pressure), 6 runs (95 to 98 atoms): 4,272 to 8,316 s each on 4 vCPUs (AMD EPYC, Intel Xeon).", "r²SCAN+rVV10 relaxation in VASP, 6 runs (95 to 98 atoms): 289 to 593 s each on 16 vCPUs (AMD EPYC, Intel Xeon).", "r²SCAN response to a field in VASP, 4 runs (95 to 98 atoms): 743 to 1,677 s each on 16 vCPUs (AMD EPYC, Intel Xeon).", "r²SCAN+rVV10 force constants in VASP, 4 runs (95 to 98 atoms): 478 to 762 s each on 16 vCPUs (AMD EPYC, Intel Xeon).", "r²SCAN+rVV10 elastic constants in VASP, 6 runs (95 to 98 atoms): 659 to 1,120 s each on 16 vCPUs (AMD EPYC, Intel Xeon).", "HSE06 levels in VASP, 4 runs (95 to 98 atoms): 175 to 214 s each on 16 vCPUs (AMD EPYC, Intel Xeon).", "r²SCAN optical spectrum in VASP, 4 runs (95 to 98 atoms): 380 to 832 s each on 16 vCPUs (AMD EPYC, Intel Xeon)."]}